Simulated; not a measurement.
{"formula": "BaSi4O9", "space_group": "P321", "property": "point defect", "of": {"defect": "interstitial H"}, "method": {"name": "DD-RSH-CAM supercell at one k-point, with the atoms held where r²SCAN left them after a search in PBEsol, and corrected for its size", "program": "VASP 6.6.1, with our DFT code for the band gap and the permittivities, and pydefect 0.10.1 for the correction", "known_error": "Hydrogen's levels were 0.13 eV from measured ones on average in eight semiconductors, though in wide gaps it came out deep where a shallow state is also seen."}, "notes": ["Charges from +1 to −1 were calculated, in a supercell of 126 atoms whose images lie 11.3 Å apart. There, at one mean-value k-point, away from Γ, VASP relaxed eleven defect structures with PBEsol, and then, with r²SCAN, the best at each charge that the defect held. A relaxation stops, often at its first step in the second functional, once it is predicted to gain under 4 meV more in the first or 8 meV in the second, and that gain is counted. One that runs out of steps may have up to 50 meV left. The size correction (after Kumagai and Oba) uses a static permittivity of 8.3 to 9.2 by axis.", "Only its likeliest places were calculated, so a lower one may have been missed. Only the nearest neighbours are listed, so longer bonds may be left out.", "In our tests on nine oxides of Zn, Cd or main-group metals, DD-RSH-CAM's gap was always wider than the measured one, by 0.7 eV on average. So this gap may be too wide, and levels may lie nearer one edge or both than is given.", "The remaining notes are on the crystal's structure and ground state.", "The measured crystal that matches it was made under high pressure, and may be only metastable at normal pressure.", "A real form can lie above another if it is made at high pressure or temperature. DFT can also misrank two forms, as r²SCAN puts rutile above anatase, and hcp Co above bcc.", "The gap in r²SCAN is typically 20 to 30% too narrow, by our tests."], "values": {"host_band_gap_eV": 8.71, "stable_charges": [1, -1], "transition_levels": [{"charges": "+1/-1", "above_valence_band_eV": 5.95, "below_conduction_band_eV": 2.76}]}, "structure": {"cell": {"a": 11.266, "c": 4.487}, "sites": [["Ba", "3e", 0.3343, 0, 0], ["Si", "1a", 0, 0, 0], ["Si", "2d", "1/3", "2/3", 0.9032], ["Si", "3f", 0.8188, 0, 0.5], ["Si", "6g", 0.1477, 0.6649, 0.4125], ["O", "3f", 0.5289, 0, 0.5], ["O", "6g", 0.0713, 0.1491, 0.7657], ["O", "6g", 0.1114, 0.7863, 0.33], ["O", "6g", 0.186, 0.6018, 0.1308], ["O", "6g", 0.2586, 0.7406, 0.6759]], "relaxed_in": "r²SCAN", "starting_structure": "a measured one from the Crystallography Open Database"}, "ground_state": {"method": "r²SCAN", "program": "our DFT code", "energy_above_hull_meV_per_atom": 30, "magnetic_order": "none"}, "notes_on_the_results": {"notes": ["VASP then ran DD-RSH-CAM on three of the defect's structures and on the perfect cell, with the atoms held. Those are the states that were stable in r²SCAN or might become so, and the hybrid hasn't tested any other charge. The valence-band top is the perfect cell's highest level, moved by r²SCAN's step from its k-point to the true top, and the gap of 8.7 eV is DD-RSH-CAM's by our DFT code. DD-RSH-CAM's share of exact exchange falls from 100% at short range to 35% at long range, which is the inverse of the crystal's electronic permittivity, and is half way between at 0.3 Å.", "As the Fermi level rises through the gap, the defect's charge goes from +1 to −1. (+1/−1) lies 5.95 eV above the valence-band top and 2.76 eV below the conduction-band bottom. It takes more than one electron at once (negative U), and there the charge 0 lies 0.81 eV higher.", "Counting from the valence-band top, the study from r²SCAN's energies, in HSE06's gap of 6.5 eV, has (+1/−1) at 4.19 eV. That puts (+1/−1) 2.27 eV below HSE06's conduction-band bottom.", "At a charge of +1, it has 1 O at 0.99 Å. At a charge of −1, it has 1 Si at 1.48 Å.", "The remaining notes are on the crystal's structure and ground state.", "The crystal's relaxation began in space group P3 with 42 atoms in the primitive cell, and ended within 0.03 Å of the higher symmetry of space group P321.", "Another structure of this formula, one from the Materials Project in space group P-6c2, lies 21 meV per atom below the crystal."]}, "run_times": {"this_property": ["Our DFT code, r²SCAN DFPT permittivity and Born charges with their ground state (42 atoms, 20 k-points, further k-points of its own for the field's response): 3.2 min on 4 vCPUs (Intel Xeon Platinum 8124M).", "Our DFT code, RPA@r²SCAN dielectric matrix at one q-point with its ground state (42 atoms, 2 k-points, 2,058 empty bands, 150 eV screening cutoff): 2.1 min on 16 vCPUs (AMD EPYC).", "Our DFT code, DD-RSH-CAM single point (42 atoms, 20 k-points): 2.8 min on 16 vCPUs (AMD EPYC).", "Our DFT code, DD-RSH-CAM's screened stand-in single point with band energies (42 atoms, 20 k-points, bands at 1 k-point): 2.8 min on 16 vCPUs (AMD EPYC).", "Our DFT code, r²SCAN single point (42 atoms, 20 k-points): 67 s on 4 vCPUs (AMD EPYC 7R43).", "Our DFT code, HSE06 single point with band energies (42 atoms, 20 k-points, bands at 1 k-point): 3.0 min on 16 vCPUs (AMD EPYC).", "Our DFT code, r²SCAN single point with band energies (42 atoms, 45 k-points, bands at 4 k-points): 14 s on 16 vCPUs (AMD EPYC).", "Our DFT code, r²SCAN DFPT Γ-point phonons, permittivity and Born charges with their ground state (42 atoms, 20 k-points, further k-points of its own for the field's response): 2.5 min on 16 vCPUs (AMD EPYC).", "pydefect, finite-size charge corrections, 13 runs: 2 to 4 s each on 4 vCPUs (AMD EPYC), summing to 47 s.", "Its runs, timed or not, include those on the perfect crystal, and the semilocal search for the defect's structures."]}}